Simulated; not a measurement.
{"formula": "Fe3Sb4O6F6", "space_group": "R3m", "property": "a calculation that gave no result", "of": {"calculation": "a slab", "settings": {"faces": 3, "most_electrons": 3000, "hybrid_electrons": 1650, "states": true, "thickness": 12, "hybrid": true}, "face": "(2 1 -3 1)", "cut": "2 of 2"}, "method": {"name": "a slab, for the crystal as relaxed in r²SCAN+U (U = 2.5 eV on Fe)", "program": "dft"}, "notes": ["Those differ slightly, which adds to the error of any difference between the runs, and can by itself fail a check.", "The remaining notes are on the crystal's structure and ground state.", "In our tests on oxides, the gap in r²SCAN with a U missed measured ones by 0.5 eV on average, and was about as often too wide as too narrow.", "r²SCAN+U can choose the wrong magnetic order, or give one to a crystal that really has none.", "With a U, an order of the d orbitals can distort a crystal far more than it really does."], "structure": {"cell": {"a": 11.791, "c": 7.104}, "sites": [["Fe", "9b", 0.1654, 0.8346, 0], ["Sb", "3a", 0, 0, 0.9845], ["Sb", "9b", 0.1043, 0.8957, 0.5598], ["O", "9b", 0.0813, 0.9187, 0.8322], ["O", "9b", 0.2519, 0.7481, 0.1675], ["F", "18c", 0.001, 0.2546, 0.1714]], "relaxed_in": "r²SCAN+U (U = 2.5 eV on Fe)", "starting_structure": "a calculated one from the Open Quantum Materials Database"}, "ground_state": {"method": "r²SCAN+U", "program": "dft", "energy_above_hull_meV_per_atom": 7, "magnetic_order": "antiferromagnetic"}, "notes_on_the_results": {"notes": ["The slab of (2 1 -3 1) gave no values. A run needed more time or memory than it was given.", "The remaining notes are on the crystal's structure and ground state.", "The crystal's relaxation began in space group I-43m with 19 atoms in the primitive cell, and didn't keep that symmetry."]}, "run_times": {"this_calculation": ["The learned potential PET-OMat, first guess at the structure, which DFT may not use (38 atoms): 13 s on 4 vCPUs (AMD EPYC).", "The learned potential PET-OMat, screening and relaxations of candidate slabs, 7 runs: from 10 s (at most 96 atoms) to 14 min (at most 200 atoms, 9 faces) on 16 vCPUs, summing to 33 min.", "r²SCAN+U single point, 12 runs (spin-polarised): from 16 s (38 atoms, 3×3×3 k-mesh) to 37 min (190 atoms, 4 k-points, cell with vacuum) on 16 vCPUs, summing to 77 min.", "r²SCAN+U single point (190 atoms, 20 k-points, spin-polarised, cell with vacuum): 77 min on 32 vCPUs (Intel Xeon).", "r²SCAN+U relaxation in a fixed cell, 7 runs (spin-polarised): from 5.2 min (38 atoms, 32 k-points, 18 steps) to 40 min (114 atoms, 4 k-points, cell with vacuum, 11 steps) on 16 vCPUs, summing to 1.9 h.", "r²SCAN+U single point, 2 runs (190 atoms, 4 k-points, spin-polarised, cell with vacuum): 39 min to 5.1 h each on 32 vCPUs.", "r²SCAN+U single point, with its SCF unconverged (190 atoms, 4 k-points, spin-polarised, cell with vacuum): 33 min on 32 vCPUs (AMD EPYC).", "r²SCAN+U single point, out of memory, 2 runs (190 atoms, spin-polarised, cell with vacuum): 16 s (20 k-points) and 34 s (4 k-points) on 32 vCPUs (Intel Xeon).", "r²SCAN+U single point with band energies (38 atoms, 3×3×3 k-mesh, bands at 1 k-point, spin-polarised): 16 s on 16 vCPUs (Intel Xeon).", "HSE06 single point (38 atoms, 3×3×3 k-mesh, spin-polarised): 1.9 min on 16 vCPUs (AMD EPYC).", "PBEsol+U single point, 2 runs (38 atoms, 4 k-points, spin-polarised): 11 to 13 s each on 4 vCPUs (AMD EPYC).", "PBEsol+U search for the lowest filling of the orbitals (38 atoms, 4 k-points, spin-polarised, light settings): 2.4 min on 4 vCPUs (AMD EPYC).", "HSE06 single point (38 atoms, 3×3×3 k-mesh, spin-polarised): 3.9 min on 32 vCPUs (AMD EPYC).", "Together these used 306 vCPU-hours."]}}